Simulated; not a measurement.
{"formula": "Y2W3O12", "space_group": "Pbcn", "property": "point defect", "of": {"defect": "interstitial O"}, "method": {"name": "HSE06 supercell at one k-point, with the atoms held where r²SCAN left them after a search in PBEsol, and corrected for its size", "program": "VASP 6.6.1, with our DFT code for the band gap and the permittivities, and pydefect 0.10.1 for the correction", "known_error": "This sort of defect wasn't checked systematically, but donors' levels deeper than 0.1 eV were 0.3 eV from measured ones on average, and anion vacancies' 0.5 eV."}, "notes": ["Charges from +2 to −2 were calculated, in a supercell of 68 atoms whose images lie 10.1 Å apart. There, at one mean-value k-point, away from Γ, VASP relaxed 16 defect structures with PBEsol, and then, with r²SCAN, the best at each charge that the defect held. A relaxation stops, often at its first step in the second functional, once it is predicted to gain under 4 meV more in the first or 8 meV in the second, and that gain is counted. One that runs out of steps may have up to 50 meV left. The size correction (after Kumagai and Oba) uses a static permittivity of 5.9 to 6.3 by axis.", "Each charge's spin was chosen in PBEsol, at a k-point that splits degenerate levels, so a higher one may be the true one. Only its likeliest places were calculated, so a lower one may have been missed. Only the nearest neighbours are listed, so longer bonds may be left out.", "The remaining notes are on the crystal's structure and ground state.", "A real form can lie above another if it is made at high pressure or temperature. DFT can also misrank two forms, as r²SCAN puts rutile above anatase, and hcp Co above bcc.", "In a wide-gap oxide of Ti, V, Nb, Ta, Mo or W, the gap in r²SCAN is typically 0 to 15% below the measured edge of absorption, by our tests."], "caution": "Some of these results are doubtful; see the notes after them.", "values": {"host_band_gap_eV": 6.16, "stable_charges": [2, 1, 0, -1, -2], "transition_levels": [{"charges": "+2/+1", "above_valence_band_eV": 0.02, "below_conduction_band_eV": 6.13}, {"charges": "+1/0", "above_valence_band_eV": 0.99, "below_conduction_band_eV": 5.16}, {"charges": "0/-1", "above_valence_band_eV": 3.64, "below_conduction_band_eV": 2.51}, {"charges": "-1/-2", "above_valence_band_eV": 4.03, "below_conduction_band_eV": 2.12}]}, "structure": {"cell": {"a": 14.05, "b": 10.05, "c": 10.158}, "sites": [["Y", "8d", 0.1179, 0.2508, 0.032], ["W", "4c", 0, 0.5256, 0.25], ["W", "8d", 0.143, 0.1085, 0.3844], ["O", "8d", 0.0329, 0.1802, 0.431], ["O", "8d", 0.0616, 0.3727, 0.8646], ["O", "8d", 0.0831, 0.4232, 0.1662], ["O", "8d", 0.139, 0.0658, 0.9121], ["O", "8d", 0.1627, 0.1394, 0.2145], ["O", "8d", 0.236, 0.18, 0.4794]], "relaxed_in": "r²SCAN", "starting_structure": "a calculated one from the Materials Project"}, "ground_state": {"method": "r²SCAN", "program": "our DFT code", "energy_above_hull_meV_per_atom": 17, "magnetic_order": "none"}, "notes_on_the_results": {"notes": ["VASP then ran HSE06 on five of the defect's structures and on the perfect cell, with the atoms held. Those are the states that were stable in r²SCAN or might become so, and the hybrid hasn't tested any other charge. The valence-band top is the perfect cell's highest level, moved by r²SCAN's step from its k-point to the true top, and the gap of 6.2 eV is HSE06's by our DFT code. These values leave out spin–orbit coupling, which narrows the ground state's gap by 0.02 eV.", "As the Fermi level rises through the gap, the defect's charge goes from +2 to +1, then 0, then −1, then −2. (+2/+1) lies 0.02 eV above the valence-band top and 6.13 eV below the conduction-band bottom. (+1/0) lies 0.99 eV above the valence-band top and 5.16 eV below the conduction-band bottom. (0/−1) lies 3.64 eV above the valence-band top and 2.51 eV below the conduction-band bottom. (−1/−2) lies 4.03 eV above the valence-band top and 2.12 eV below the conduction-band bottom.", "Counting from the valence-band top, the study from r²SCAN's energies, in the same gap, has (+1/0) at 1.01 eV; (0/−1) at 3.43 eV; (−1/−2) at 3.88 eV.", "At a charge of −2, it has 2 W at 2.05 to 2.17 Å and 1 Y at 2.34 Å, and one O atom has moved 0.9 Å away from it. At a charge of −1, with one unpaired electron and 91% of the atoms' spin on two O, it has 1 W at 1.94 Å, 1 O at 2.10 Å and 1 Y at 2.26 Å, and one O atom has moved 1.0 Å away from it. At a charge of 0, it has 1 O at 1.55 Å, and one O atom has moved 0.8 Å away from it. At a charge of +1, with one unpaired electron and 94% of the atoms' spin on two O, it has 1 O at 1.39 Å. At a charge of +2, it has 2 O at 1.47 Å.", "At a charge of +1, HSE06 leaves a force of 1.8 eV/Å, net of any in the perfect cell, on an atom, so that state might gain up to some tenths of an eV by relaxing.", "That near the valence-band top, and at so high a charge, (+2/+1) may not lie in the gap at all, given the error of the correction for the cell's size.", "In the study in r²SCAN, the last hole at a charge of +2 is bound hardly more deeply, if at all, than one that traps itself in the perfect crystal, which gains 0.67 eV with its self-interaction avoided. So it may belong or pass to the host, and that charge may not be stable. In such a compound of W, HSE06's gap may be too wide as well as too narrow, and the levels' depths err with it.", "The remaining notes are on the crystal's structure and ground state.", "The crystal lies 17 meV per atom above another structure of this formula, one built by analogy in space group C2/c."]}, "run_times": {"this_property": ["Our DFT code, r²SCAN single point (68 atoms, 8 k-points): 15 s on 16 vCPUs (AMD EPYC).", "Our DFT code, HSE06 single point with band energies (68 atoms, 4 k-points, bands at 3 k-points): 12 min on 32 vCPUs (AMD EPYC).", "Our DFT code, r²SCAN single point with band energies (68 atoms, 18 k-points, bands at 4 k-points): 21 s on 16 vCPUs (AMD EPYC).", "Our DFT code, r²SCAN DFPT Γ-point phonons, permittivity and Born charges with their ground state (68 atoms, 8 k-points, further k-points of its own for the field's response): 7.8 min on 16 vCPUs (AMD EPYC).", "pydefect, finite-size charge corrections, 19 runs: 2 to 4 s each on 4 vCPUs, summing to 50 s.", "Its runs, timed or not, include those on the perfect crystal, and the semilocal search for the defect's structures."]}}